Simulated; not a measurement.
{"formula": "Rb2Mo9S11", "space_group": "R-3c", "property": "band gap", "method": {"name": "HSE06, without phonons or spin–orbit coupling", "program": "dft", "known_error": "In our tests HSE06 closed several narrow gaps, of up to 0.3 eV, and an optical one of 0.75 eV. A zero can also be false where the real crystal has a lower symmetry."}, "notes": ["The calculation keeps the crystal's symmetry, so it could miss a gap that needs orbitals or charges to order, or atoms to pair."], "values": {"band_gap_eV": 0.0}, "structure": {"cell": {"a": 9.438, "c": 36.002}, "sites": [["Rb", "12c", 0, 0, 0.0506], ["Mo", "18e", 0.1649, 0, 0.25], ["Mo", "36f", 0.0082, 0.1646, 0.8127], ["S", "12c", 0, 0, 0.1361], ["S", "18e", 0.6981, 0, 0.25], ["S", "36f", 0.0232, 0.3743, 0.8587]], "relaxed_in": "r²SCAN", "starting_structure": "a measured one from the Crystallography Open Database"}, "ground_state": {"method": "r²SCAN", "program": "dft", "energy_above_hull_meV_per_atom": 20, "band_gap_eV": 0.0, "magnetic_order": "none"}, "notes_on_the_results": {"notes": ["The remaining notes are on the crystal's structure and ground state.", "The ground state's Fermi level lies about 0.4 eV below a gap of about 0.4 eV, with 4 holes between them for every 44 atoms."]}, "run_times": {"this_property": ["HSE06 single point with band energies (44 atoms, 16 k-points, bands at 4 k-points): 2.7 min on 32 vCPUs (Intel Xeon).", "HSE06 single point (44 atoms, 16 k-points): 80 s on 32 vCPUs (Intel Xeon).", "Together these used 2.1 vCPU-hours."]}}